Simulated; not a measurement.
{"formula": "ZnMnTi2O6", "space_group": "R3", "property": "lattice thermal conductivity", "of": {"temperature_K": 300}, "method": {"name": "the phonons' Boltzmann equation with three-phonon, four-phonon and isotope scattering but none by spins, and wave-like tunnelling between branches, on forces from r²SCAN+U", "program": "The DFT code, phono3py 4.13 and FourPhonon 1.3, with our own scripts for the force constants", "known_error": "In our test of r²SCAN near 300 K on 44 crystals that are bonded in three dimensions, it lay typically 13% above single crystals' measured values and 50% above polycrystals', and one in ten was off by a factor of 2. None of those was a metal or a magnet, or held hydrogen."}, "notes": ["The crystal is taken as perfectly ordered, and any mixing of its elements on one kind of site, as in a solid solution, would usually lower the conductivity, and greatly if their masses differ widely.", "The conductivity is a mean over directions, for the perfect lattice as it is at 0 K, whether or not that survives to this temperature.", "The force constants were fitted to the forces in 70 randomly displaced supercells, with Born charges found by perturbation theory with PBEsol+U, on the crystal as relaxed in that, with a U of 3.9 eV on Mn.", "The strongest bonds set the cubic forces' share, which says little of a loosely held atom.", "The carriers' medians are weighted by the heat that each mode carries, and that of the free path needn't be the product of the other two. These medians follow whichever modes still carry the heat, so more scattering can raise them.", "Branches are counted from the lowest at each wavevector.", "The phonons' mesh has 1,089 wavevectors, and a listed mode's share of the heat is that of all its equivalent wavevectors together. The modes nearest Γ also stand for the longer waves that the mesh misses, so their shares, and those of the lowest frequencies, depend on the mesh.", "Tunnelling between branches is in the conductivity, and is left out of the shares of the heat and of the medians.", "An element's sites are numbered in the order in which the structure lists them.", "The heat capacity and the diffusivity too are the vibrations' alone.", "Wavevectors q are in the reciprocal axes of the conventional cell.", "The remaining notes are on the crystal's structure and ground state.", "In our tests on oxides of divalent Mn or Ni, the gap in r²SCAN with a U was mostly too narrow, by up to 1.8 eV.", "r²SCAN+U can choose the wrong magnetic order, or give one to a crystal that really has none."], "structure": {"cell": {"a": 5.115, "c": 14.069}, "sites": [["Zn", "3a", 0, 0, 0], ["Mn", "3a", 0, 0, 0.2786], ["Ti", "3a", 0, 0, 0.4914], ["Ti", "3a", 0, 0, 0.7855], ["O", "9b", 0.0153, 0.6481, 0.0602], ["O", "9b", 0.0479, 0.3501, 0.5499]], "relaxed_in": "r²SCAN+U (U = 1.7 eV on Mn and 1.4 eV on Ti)", "starting_structure": "a calculated one from the Materials Project"}, "values": {"conductivity_W_per_m_K": 5.5, "conductivity_by_axis_W_per_m_K": {"a": 5.9, "b": 5.9, "c": 4.7}, "isotopically_pure_conductivity_W_per_m_K": 5.5, "conductivity_in_100_nm_grains_W_per_m_K": 3.8, "conductivity_by_axis_within_one_100_nm_grain_W_per_m_K": {"a": 4.2, "b": 4.2, "c": 3.2}, "frequency_below_which_heat_is_carried_in_100_nm_grains_cm-1": {"50%": 89, "90%": 291}, "percent_of_heat_by_the_lowest_three_branches_in_100_nm_grains": 73, "lattice_thermal_diffusivity_mm2_per_s": 1.8, "isochoric_heat_capacity_MJ_per_m3_K": 2.99, "heat_carriers": {"median_free_path_nm": 34, "median_speed_km_per_s": 3.8, "median_lifetime_ps": 6.9, "percent_of_heat_capacity_that_carries_half_the_heat": 0.51}, "frequency_below_which_heat_is_carried_cm-1": {"50%": 70, "90%": 237}, "percent_of_heat_by_frequency_cm-1": {"0 to 50": 21, "50 to 100": 50, "100 to 150": 12, "150 to 200": 5, "200 to 250": 3, "250 to 300": 2, "300 to 350": 2, "over 350": 5}, "percent_of_heat_by_branch": {"1": 19, "2": 37, "3": 25, "4": 1, "5": 2, "6": 3, "7 to 30": 13}, "modes_that_carry_the_most_heat": [{"branch": 3, "at": "q = (1/11, 0, 0)", "equivalent_wavevectors": 6, "frequency_cm-1": 56, "speed_km_per_s": 8.1, "lifetime_ps": 20, "percent_of_heat": 9.3}, {"branch": 2, "at": "q = (1/11, 0, 0)", "equivalent_wavevectors": 6, "frequency_cm-1": 28, "speed_km_per_s": 4.1, "lifetime_ps": 52, "percent_of_heat": 6.2}, {"branch": 2, "at": "q = (1/11, 0, 1/3)", "equivalent_wavevectors": 6, "frequency_cm-1": 45, "speed_km_per_s": 4.2, "lifetime_ps": 39, "percent_of_heat": 4.8}, {"branch": 3, "at": "q = (0, 0, 1/3)", "equivalent_wavevectors": 2, "frequency_cm-1": 56, "speed_km_per_s": 7.0, "lifetime_ps": 24, "percent_of_heat": 3.8}, {"branch": 2, "at": "q = (0, 1/11, 1/3)", "equivalent_wavevectors": 6, "frequency_cm-1": 44, "speed_km_per_s": 4.3, "lifetime_ps": 28, "percent_of_heat": 3.5}, {"branch": 3, "at": "q = (1/11, 0, 1/3)", "equivalent_wavevectors": 6, "frequency_cm-1": 75, "speed_km_per_s": 7.1, "lifetime_ps": 6.9, "percent_of_heat": 2.5}, {"branch": 1, "at": "q = (0, 1/11, 1/3)", "equivalent_wavevectors": 6, "frequency_cm-1": 42, "speed_km_per_s": 4.1, "lifetime_ps": 19, "percent_of_heat": 2.3}, {"branch": 2, "at": "q = (1/11, 1/11, 0)", "equivalent_wavevectors": 6, "frequency_cm-1": 51, "speed_km_per_s": 4.1, "lifetime_ps": 22, "percent_of_heat": 2.1}], "heat_capacity_weighted_anharmonic_linewidth_percent_of_frequency": 3.0, "cubic_forces_at_classical_thermal_displacements_percent_of_harmonic": 15, "four_phonon_percent_of_heat_carrying_phonons_scattering": 14, "tunnelling_percent_of_conductivity": 10}, "ground_state": {"method": "r²SCAN+U", "program": "dft", "energy_above_hull_meV_per_atom": 9, "magnetic_order": "antiferromagnetic"}, "notes_on_the_results": {"notes": ["The forces are those of the antiferromagnetic state that was calculated, at 0 K. Its spins then have less symmetry than the crystal, so the fit averages the force constants over their domains, and misses the harmonic forces by 0.8%. Heat that the spins carry is left out, and so is their scattering of phonons. That scattering would lower the lattice's part, above all where the spins are disordered. In our test at 300 K, MnF₂, MnO and MnTe, and NiO and Fe₂O₃ with a U, came out at 0.7 to 1.4 times their measured conductivities, but Cr₂O₃ at 3.4 times.", "The conductivity would be 16% higher without four-phonon scattering, and unchanged in the relaxation-time approximation.", "Our own correction for the longest sound waves, which phono3py's mesh samples poorly, gives 14% of the conductivity.", "The grains' walls are taken to scatter every phonon. The conductivity in grains includes 0.55 W/(m K) of tunnelling, which was calculated again with the walls' scattering added to the modes' widths. The values by axis within one grain include tunnelling.", "Tunnelling isn't calculated again for the mean values without four-phonon scattering and with one isotope of each element, but is held at 0.54 W/(m K).", "By the fitted force constants, the lowest optical mode at Γ is 140 cm⁻¹, moving the atoms mostly along c, with 67% of its kinetic energy on Zn and 20% on Mn; and the lowest mode of the waves that double the cell, at q = (0, 0, 3/2), is 92 cm⁻¹, moving the atoms mostly perpendicular to c, with 42% of its kinetic energy on Ti (22% on Ti2 and 19% on Ti1), 31% on O (16% on O1 and 15% on O2) and 25% on Zn. A mode can be low because its atoms are heavy, so these shares needn't show which atom is held most loosely.", "A separate calculation of its harmonic spectrum, by frozen waves, found no imaginary mode at its own wavevectors."]}, "run_times": {"this_property": ["Drawing of randomly displaced supercells: 3 s on 4 vCPUs (Intel Xeon).", "r²SCAN+U single point, 74 runs (spin-polarised): from 15 s (60 atoms, 2×2×2 k-mesh) to 61 s (100 atoms, 2×2×2 k-mesh) on 16 vCPUs (AMD EPYC), summing to 35 min.", "PBEsol+U single point (20 atoms, 48 k-points, spin-polarised): 18 s on 4 vCPUs (AMD EPYC).", "PBEsol+U single point (20 atoms, 192 k-points, spin-polarised): 24 s on 16 vCPUs (AMD EPYC).", "PBEsol+U relaxation (20 atoms, 48 k-points, spin-polarised, 6 steps): 18 s on 16 vCPUs (AMD EPYC).", "PBEsol+U single point with band energies, 3 runs (20 atoms, 192 k-points, spin-polarised): from 19 s (bands at 69 k-points) to 40 s (bands at 134 k-points) on 16 vCPUs (AMD EPYC), summing to 91 s.", "PBEsol+U DFPT permittivity and Born charges with their ground state (20 atoms, 72 k-points, further k-points of its own for the field's response, spin-polarised): 43 s on 16 vCPUs (AMD EPYC).", "phono3py and FourPhonon, phonon Boltzmann transport with three-phonon scattering and randomly sampled four-phonon processes, after a fit of force constants to given forces (10 atoms, 1,089 three-phonon q-points): 4.3 min on 16 vCPUs (AMD EPYC).", "Together these used 11 vCPU-hours."]}}